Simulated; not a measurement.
{"formula": "Bi2IrS4Br", "space_group": "C2/m", "property": "relaxed structure and formation energy", "method": {"name": "r²SCAN+rVV10", "program": "dft", "known_error": "On layered crystals in our tests, it missed measured formation enthalpies by 0.08 eV per atom and volumes by 1.9% on average. Its competing phases and elements may have used any of our builds. Put on one zero, their energies agreed within 0.13 meV per atom in nine of ten, but about one magnetic run in fifty ended in another state."}, "notes": ["A learned potential took the relaxation's first steps, and DFT finished it. No distortion of lower symmetry was looked for, except any that an order of spins or orbitals brings, so the crystal may be unstable against one.", "The values with spin–orbit coupling rest on a further run, with no atom moved. All the others leave it out. In our tests on four compounds of Pb, formation energies lay 0.12 eV per atom below measured enthalpies on average without the coupling, and 0.03 below with it.", "The hull is built from a list of measured and predicted phases of these elements, in the same method. Most of those were relaxed by a learned potential and then loosely by DFT, which in a few left the potential's cell as it was.", "In our tests the cohesive energies of 22 transition metals missed by 0.4 eV per atom on average, and a compound carries its elements' errors in proportion.", "Without spin–orbit coupling, which lowers free atoms of Tl, Pb, Bi and Po, the cohesive energy is too high.", "A label such as S1 counts that element's sites, in the structure's order.", "Our list of phases has no other structure of this formula, so none was compared."], "caution": "Some of these results are doubtful; see the notes after them.", "values": {"formation_energy_eV_per_atom": -0.504, "energy_above_hull_meV_per_atom": 57, "cohesive_energy_eV_per_atom": 3.81, "band_gap_eV": 0.86, "gap_is_direct": false, "least_direct_gap_eV": 1.54, "density_g_per_cm3": 7.04, "volume_Å3_per_atom": 24.13, "magnetic_order": "none", "formation_energy_with_spin_orbit_eV_per_atom": -0.444, "band_gap_with_spin_orbit_eV": 0.79, "least_direct_gap_with_spin_orbit_eV": 1.29, "dimensions_of_bonding": 2, "is_polar": false, "nearest_neighbours_Å": {"Ir–S": 2.39, "Bi–S": 2.65, "Bi–Br": 3.17}, "neighbours": {"Bi": "5 S (2 at 2.65, 1 at 2.71 and 2 at 3.12 Å) and 2 Br at 3.17 Å", "Ir": "6 S (2 at 2.39 and 4 at 2.40 Å) [IrS₆ octahedron, angles 77 to 103°]", "S1": "1 Ir at 2.39 Å and 2 Bi at 2.65 Å", "S2": "2 Ir at 2.40 Å (103° apart) and 3 Bi (1 at 2.71 and 2 at 3.12 Å)", "Br": "4 Bi at 3.17 Å"}, "shortest_distances_of_other_pairs_Å": {"Bi–Bi": 3.75, "Ir–Ir": 3.75, "Bi–Ir": 3.81}, "lowest_mixture_of_other_formulas": [{"formula": "BiIr4S8", "space_group": "C2", "share_of_atoms": 0.382, "formation_energy_eV_per_atom": -0.54, "structure_is_by_analogy": true}, {"formula": "BiSBr", "space_group": "Pnma", "share_of_atoms": 0.375, "formation_energy_eV_per_atom": -0.655, "structure_is_from": "the Materials Project"}, {"formula": "Bi2S3", "space_group": "Pnma", "share_of_atoms": 0.221, "formation_energy_eV_per_atom": -0.454, "structure_is_from": "the Materials Project"}, {"formula": "BiIrS", "space_group": "P2_13", "share_of_atoms": 0.022, "formation_energy_eV_per_atom": -0.363, "structure_is_from": "the Materials Project"}], "energy_above_that_mixture_meV_per_atom": 57}, "structure": {"cell": {"a": 11.306, "b": 3.752, "c": 10.098, "beta": 115.67}, "sites": [["Bi", "4i", 0.184, 0, 0.7606], ["Ir", "2a", 0, 0, 0], ["S", "4i", 0.1555, 0, 0.2525], ["S", "4i", 0.3833, 0, 0.0343], ["Br", "2d", 0, 0.5, 0.5]], "relaxed_in": "r²SCAN+rVV10", "before_relaxation": {"source": "a calculated one from the Open Quantum Materials Database", "space_group": "C2/m", "cell": {"a": 11.501, "b": 3.777, "c": 10.295, "beta": 116.33}, "sites": [["Bi", "4i", 0.1831, 0, 0.7619], ["Ir", "2a", 0, 0, 0], ["S", "4i", 0.1574, 0, 0.249], ["S", "4i", 0.3847, 0, 0.0333], ["Br", "2d", 0, 0.5, 0.5]]}}, "notes_on_the_results": {"notes": ["Through its 5 S and 2 Br, Bi shares faces with 2 Bi, edges with 3 Bi and 3 Ir, and corners with 2 Bi and 2 Ir. Through its 6 S, Ir shares edges with 6 Bi and 2 Ir, and corners with 4 Bi.", "The strongest bonds, judged by their lengths, form layers, and the shortest contact between those is Bi–S at 3.12 Å.", "The formation energy is relative to rhombohedral Bi, fcc Ir, orthorhombic S₈ and solid Br₂.", "No moments survive from a start with parallel spins.", "The band gap is indirect, from the zone-boundary point k = (1, 0, −0.5) to Γ. The least direct gap lies at a point near k = (0.53, 0.15, −0.42). Here k is in the reciprocal axes of the conventional cell.", "In our tests on compounds of Rh, Ir, Pd, Pt or Au with oxygen or a halogen, so narrow a gap in r²SCAN+rVV10 was typically 45 to 65% narrower than HSE06's, which may itself be too wide."]}, "run_times": {"relaxation_and_ground_state": ["The learned potential PET-MAD, first guess at the structure, which DFT may not use (8 atoms): 11 s on 4 vCPUs (AMD EPYC).", "r²SCAN+rVV10 single point, 3 runs (8 atoms): from 5 s (100 k-points) to 30 s (200 k-points) on 4 vCPUs, summing to 46 s.", "r²SCAN+rVV10 relaxation, 2 runs (8 atoms): 19 s (108 k-points, 10 steps) and 24 s (200 k-points, 6 steps) on 16 vCPUs (Intel Xeon).", "r²SCAN+rVV10 single point with band energies (8 atoms, 135 k-points, bands at 182 k-points): 9 s on 16 vCPUs (Intel Xeon).", "r²SCAN+rVV10 single point with band energies (8 atoms, 135 k-points, bands at 36 k-points): 22 s on 4 vCPUs (Intel Xeon).", "r²SCAN+rVV10+SOC single point with band energies (8 atoms, 100 k-points, bands at 13 k-points): 12 s on 16 vCPUs (Intel Xeon).", "Together these used 22 vCPU-minutes."]}}